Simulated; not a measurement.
{"material": "amorphous SiO₂/largely crystalline HfO₂ with an oxide layer of 75% V and 25% Ca", "family": "dipole layers between amorphous silica and largely crystalline hafnia", "design": {"dopant": "Ca", "codopant": "V", "share": 75}, "added_cations_1e14_per_cm2": {"Ca": 1.81, "V": 5.44}, "method": "Learned potentials made this structure. NEP89 quenched the two films, and PET-MAD relaxed them, and then, with every mass set to 25 u, melted the middle of the stack at 5000 K, held it at 3200 K for 4.5 ps, cooled it to 1400 K in 9 ps and then to 100 K, and relaxed it. r²SCAN at 500 eV (PAW, Γ point, dipole correction) then relaxed it for up to 12 steps, towards 0.12 eV/Å. Atoms tagged 0 stayed where the potentials put them, and those tagged 2 moved as one body. The undoped stacks' and crystalline oxides' values were calculated beforehand in the DFT code, with the same PAW files. A threshold shift is the vacuum step of a blank, which is the same stack with a layer of HfO₂, less this stack's.", "check_against_measurements": "This method missed its check: for six elements, differences between mean shifts were 0.32 V off, where 0.25 was allowed and predicting no change gives 0.44. That supports a large change's direction, and not its size. The other quantities are unchecked. No measured shift was compared for Ca. No measured shift was compared for V.", "limits": "There is no silicon channel, gate metal or fixed charge, and the layer was put at the interface by hand. The potentials have no explicit long-range electrostatics. PET-MAD's energies favour large dipoles more than r²SCAN's do, so it probably exaggerates differences between layers. The slab's free faces can set its gap. The melt's height is fixed by an assumed volume for each oxide, which the added thickness mostly repeats.", "note": "This is one small glass. Its step scatters from glass to glass by 0.6 to 1.2 V, depending on the layer, so only the mean of many is a prediction. A state's shares are as the DFT code divides it among the atoms, and another division would give other shares.", "zero_of_the_shifts": "The blank only adds HfO₂ to HfO₂, which should shift nothing, yet its vacuum step lies 0.26 ± 0.05 V from that of the stack with no layer, for an unknown cause. So the zero of these shifts is unsure by about that much, and those from the blank were mostly more negative than the measured ones.", "threshold_shift_of_all_cells_V": {"mean": -0.392, "standard_error": 0.072, "cells": 125, "mean_from_the_stack_with_no_layer": -0.116}, "r2SCAN": {"vacuum_step_hafnia_less_silica_eV": -0.496, "slab_gap_eV": 1.485, "highest_filled_state_shares": {"O": 0.95, "Si": 0.04, "Hf": 0.0, "V": 0.0, "Ca": 0.01}, "lowest_empty_state_shares": {"O": 0.27, "Si": 0.01, "Hf": 0.01, "V": 0.71, "Ca": 0.0}, "threshold_shift_V": -1.028, "largest_force_left_eV_per_angstrom": 0.095, "dopants": {"Ca": {"effective_coordination_number": 3.66, "oxygen_bond_angstrom": 2.249, "share_of_its_oxygens_on_Si": 0.5, "share_of_its_oxygens_on_Hf": 0.12}, "V": {"effective_coordination_number": 3.73, "oxygen_bond_angstrom": 1.7, "share_of_its_oxygens_on_Si": 0.41, "share_of_its_oxygens_on_Hf": 0.27}}, "Si_O_Si_bridges": 40, "oxygens_on_one_Si": 15, "O_O_bonds": 0}, "structure_from_the_learned_potentials": {"cell_angstrom": [10.5, 10.5, 30.0], "elements": "O Si Si O O O Si O O O O Si O Si Si O Si Si O O O Si Si O O O O O O O O O Si O O O Si Si O O O Si O O O O Si O Si O Si O O O O Si O O Si Si O O Si Si O O Si O Si O O O Hf O O Hf O O Hf O O O Hf Hf Hf O O Hf O O Hf O O Hf O O O Hf O O O O O O Hf Hf O O O O O O O O O O O Hf Hf O O O O O O Hf Hf O O Hf O O Hf Hf Hf O O O O Hf O Hf Hf Hf V O Ca V O O O O O O O O O V O O V O O O V Ca V O O", "tags": "1101111001111010111110111011011110010100000000110000011001111100100100001221221122211221221112221111111221112112122212211121221222112222211112211111111111111111111111111", "positions_angstrom": [[0.639, 3.886, 10.486], [1.74, 8.165, 9.644], [0.545, 3.571, 9.006], [0.603, 2.275, 12.512], [7.747, 5.41, 12.219], [4.122, 9.69, 17.344], [4.858, 2.349, 11.825], [4.433, 6.752, 5.419], [5.133, 9.379, 5.915], [8.488, 9.568, 10.642], [4.843, 5.462, 9.658], [7.359, 3.954, 11.622], [8.491, 2.852, 12.03], [8.955, 9.348, 7.055], [5.607, 10.028, 12.221], [5.259, 4.156, 5.475], [6.489, 6.967, 16.028], [8.506, 9.482, 12.249], [9.261, 0.352, 12.75], [5.038, 1.971, 10.248], [6.067, 0.677, 16.076], [8.358, 6.497, 8.309], [2.804, 9.262, 12.238], [5.346, 6.828, 19.054], [3.318, 2.693, 12.188], [4.256, 7.725, 7.856], [8.896, 6.348, 9.778], [4.895, 3.55, 15.257], [6.817, 6.023, 8.233], [5.386, 1.084, 12.744], [2.328, 0.298, 12.537], [9.018, 8.03, 12.768], [5.874, 0.733, 9.54], [9.848, 2.943, 8.032], [9.446, 10.3, 8.27], [6.996, 9.555, 12.866], [4.066, 5.213, 5.853], [2.104, 1.841, 12.895], [5.896, 3.523, 7.885], [5.955, 1.586, 5.96], [10.474, 4.151, 5.742], [6.244, 3.152, 6.339], [1.408, 8.662, 8.092], [2.59, 8.597, 5.852], [10.284, 9.016, 6.13], [8.441, 7.936, 7.629], [1.146, 4.912, 17.205], [9.88, 1.306, 10.394], [6.064, 0.06, 6.573], [7.864, 3.404, 6.153], [1.165, 8.214, 6.559], [2.559, 4.74, 5.405], [1.379, 4.453, 7.908], [7.444, 1.133, 9.44], [4.377, 9.136, 12.685], [1.242, 4.994, 6.357], [0.971, 6.608, 6.388], [2.52, 6.69, 9.456], [9.696, 1.734, 11.964], [8.83, 0.305, 9.649], [5.689, 10.028, 10.607], [7.104, 4.057, 10.055], [9.262, 3.897, 6.817], [3.867, 6.323, 8.646], [2.774, 9.052, 10.617], [5.434, 0.229, 8.073], [4.122, 8.143, 6.258], [0.482, 8.01, 10.547], [6.134, 4.733, 8.946], [9.126, 5.378, 7.459], [7.634, 10.082, 6.416], [3.843, 5.244, 7.452], [3.791, 2.272, 19.068], [5.554, 7.678, 22.778], [5.553, 10.401, 22.585], [0.279, 2.315, 19.389], [9.054, 7.677, 22.777], [7.306, 5.191, 24.539], [0.274, 7.493, 19.152], [9.109, 2.455, 14.677], [9.056, 10.401, 22.585], [0.303, 2.751, 24.589], [9.054, 3.898, 24.166], [8.996, 4.864, 20.478], [7.504, 2.265, 19.048], [3.803, 5.192, 24.54], [9.052, 2.427, 22.777], [3.52, 7.908, 18.421], [3.803, 8.0, 24.592], [7.303, 2.75, 24.595], [9.113, 10.074, 20.478], [0.299, 1.014, 20.965], [3.956, 9.122, 20.073], [9.055, 9.148, 24.168], [0.304, 8.0, 24.591], [0.305, 10.442, 24.542], [10.449, 4.171, 16.295], [2.068, 5.032, 20.484], [2.356, 6.428, 19.068], [0.317, 8.238, 15.484], [7.002, 3.879, 20.14], [7.267, 9.042, 20.738], [7.34, 6.439, 14.733], [0.303, 5.192, 24.54], [2.054, 3.898, 24.166], [7.415, 7.588, 19.191], [3.755, 6.221, 21.086], [3.881, 1.053, 20.881], [7.304, 10.44, 24.542], [0.487, 6.317, 17.49], [5.589, 1.404, 18.942], [9.056, 5.151, 22.582], [9.18, 3.517, 18.948], [2.055, 10.4, 22.585], [5.554, 5.152, 22.583], [5.554, 2.427, 22.779], [7.336, 1.126, 20.856], [5.554, 3.898, 24.166], [7.303, 6.563, 23.066], [6.477, 9.474, 18.426], [9.142, 1.022, 19.017], [0.362, 6.283, 20.874], [2.054, 2.426, 22.777], [0.364, 9.007, 20.77], [3.804, 2.751, 24.592], [3.804, 1.311, 23.068], [5.405, 5.288, 20.407], [7.304, 8.0, 24.593], [2.053, 5.152, 22.583], [2.054, 9.148, 24.167], [2.035, 1.223, 19.124], [1.776, 8.925, 18.724], [0.303, 6.562, 23.065], [5.555, 9.148, 24.168], [0.302, 1.312, 23.066], [2.054, 7.678, 22.775], [3.804, 10.442, 24.543], [0.328, 1.66, 16.829], [3.773, 3.806, 20.337], [2.07, 10.122, 20.418], [7.876, 2.635, 16.911], [7.303, 1.312, 23.068], [3.803, 6.563, 23.065], [5.654, 10.308, 20.401], [9.474, 2.741, 16.229], [5.935, 3.488, 12.311], [10.458, 6.073, 11.167], [4.302, 4.532, 16.429], [7.209, 6.285, 20.926], [9.86, 5.725, 13.723], [0.368, 3.74, 20.809], [4.74, 3.942, 17.967], [2.166, 2.174, 14.495], [2.101, 10.268, 15.61], [7.419, 6.959, 17.28], [3.18, 1.936, 16.961], [2.816, 7.717, 16.33], [1.842, 8.492, 15.176], [5.968, 8.472, 15.705], [2.06, 8.326, 13.34], [1.942, 1.386, 16.033], [5.142, 6.052, 16.196], [9.148, 8.738, 18.921], [2.546, 4.826, 16.319], [5.713, 9.776, 16.872], [6.692, 2.269, 14.754], [8.482, 6.463, 13.433], [1.515, 3.921, 18.511], [9.006, 6.286, 19.187]]}, "structure_after_r2SCAN": {"cell_angstrom": [10.5, 10.5, 30.0], "elements": "O Si Si O O O Si O O O O Si O Si Si O Si Si O O O Si Si O O O O O O O O O Si O O O Si Si O O O Si O O O O Si O Si O Si O O O O Si O O Si Si O O Si Si O O Si O Si O O O Hf O O Hf O O Hf O O O Hf Hf Hf O O Hf O O Hf O O Hf O O O Hf O O O O O O Hf Hf O O O O O O O O O O O Hf Hf O O O O O O Hf Hf O O Hf O O Hf Hf Hf O O O O Hf O Hf Hf Hf V O Ca V O O O O O O O O O V O O V O O O V Ca V O O", "tags": "1101111001111010111110111011011110010100000000110000011001111100100100001221221122211221221112221111111221112112122212211121221222112222211112211111111111111111111111111", "positions_angstrom": [[0.65, 3.88, 10.488], [1.736, 8.147, 9.633], [0.545, 3.571, 9.006], [0.571, 2.177, 12.516], [7.769, 5.298, 12.212], [4.046, 9.473, 17.262], [4.833, 2.252, 11.834], [4.433, 6.752, 5.419], [5.133, 9.379, 5.915], [8.482, 9.468, 10.62], [4.846, 5.47, 9.657], [7.341, 3.855, 11.61], [8.448, 2.728, 12.003], [8.955, 9.348, 7.055], [5.583, 9.918, 12.208], [5.259, 4.156, 5.475], [6.419, 6.76, 15.987], [8.49, 9.361, 12.228], [9.24, 0.228, 12.75], [5.005, 1.894, 10.251], [5.969, 0.49, 16.027], [8.358, 6.497, 8.309], [2.78, 9.15, 12.227], [5.275, 6.65, 19.031], [3.287, 2.562, 12.197], [4.256, 7.725, 7.856], [8.905, 6.348, 9.776], [4.728, 3.351, 15.094], [6.817, 6.023, 8.233], [5.376, 0.979, 12.728], [2.274, 0.172, 12.54], [9.01, 7.904, 12.745], [5.862, 0.669, 9.559], [9.848, 2.943, 8.032], [9.446, 10.3, 8.27], [6.976, 9.421, 12.824], [4.066, 5.213, 5.853], [2.067, 1.717, 12.898], [5.896, 3.523, 7.885], [5.955, 1.586, 5.96], [10.474, 4.151, 5.742], [6.244, 3.152, 6.339], [1.408, 8.662, 8.092], [2.59, 8.597, 5.852], [10.284, 9.016, 6.13], [8.441, 7.936, 7.629], [1.053, 4.754, 17.17], [9.876, 1.213, 10.416], [6.064, 0.06, 6.573], [7.864, 3.404, 6.153], [1.165, 8.214, 6.559], [2.559, 4.74, 5.405], [1.379, 4.453, 7.908], [7.432, 1.063, 9.486], [4.35, 9.04, 12.687], [1.242, 4.994, 6.357], [0.971, 6.608, 6.388], [2.503, 6.67, 9.432], [9.664, 1.625, 11.983], [8.822, 0.233, 9.667], [5.656, 9.942, 10.592], [7.085, 4.02, 10.047], [9.262, 3.897, 6.817], [3.867, 6.323, 8.646], [2.79, 9.001, 10.598], [5.434, 0.229, 8.073], [4.122, 8.143, 6.258], [0.479, 8.012, 10.542], [6.134, 4.733, 8.946], [9.126, 5.378, 7.459], [7.634, 10.082, 6.416], [3.843, 5.244, 7.452], [3.739, 2.082, 19.02], [5.495, 7.502, 22.752], [5.494, 10.226, 22.559], [0.21, 2.159, 19.377], [8.994, 7.502, 22.751], [7.246, 5.016, 24.514], [0.212, 7.337, 19.125], [9.014, 2.315, 14.652], [8.997, 10.225, 22.559], [0.244, 2.575, 24.564], [8.994, 3.723, 24.14], [8.936, 4.709, 20.452], [7.437, 2.097, 19.037], [3.743, 5.016, 24.514], [8.992, 2.251, 22.751], [3.46, 7.743, 18.407], [3.744, 7.824, 24.566], [7.244, 2.574, 24.569], [9.048, 9.909, 20.451], [0.231, 0.838, 20.936], [3.897, 8.969, 20.036], [8.996, 8.972, 24.142], [0.245, 7.824, 24.565], [0.245, 10.267, 24.516], [10.32, 4.016, 16.301], [2.007, 4.875, 20.455], [2.275, 6.291, 19.054], [0.253, 7.941, 15.369], [6.916, 3.722, 20.094], [7.194, 8.875, 20.692], [7.32, 6.232, 14.716], [0.243, 5.017, 24.514], [1.995, 3.722, 24.14], [7.356, 7.412, 19.151], [3.686, 6.05, 21.055], [3.829, 0.898, 20.845], [7.244, 10.265, 24.516], [0.43, 6.179, 17.44], [5.536, 1.218, 18.896], [8.996, 4.976, 22.556], [9.104, 3.35, 18.933], [1.995, 10.225, 22.559], [5.495, 4.976, 22.558], [5.495, 2.251, 22.753], [7.278, 0.957, 20.825], [5.495, 3.723, 24.141], [7.244, 6.387, 23.04], [6.39, 9.284, 18.368], [9.083, 0.857, 18.99], [0.298, 6.11, 20.836], [1.995, 2.251, 22.751], [0.3, 8.834, 20.736], [3.744, 2.575, 24.567], [3.744, 1.136, 23.042], [5.347, 5.136, 20.416], [7.245, 7.824, 24.568], [1.994, 4.976, 22.557], [1.995, 8.972, 24.141], [1.964, 1.08, 19.117], [1.724, 8.778, 18.692], [0.244, 6.386, 23.04], [5.495, 8.973, 24.142], [0.243, 1.136, 23.041], [1.994, 7.503, 22.749], [3.744, 10.266, 24.517], [0.251, 1.492, 16.782], [3.732, 3.666, 20.218], [1.995, 9.965, 20.392], [7.791, 2.444, 16.893], [7.244, 1.137, 23.042], [3.744, 6.387, 23.04], [5.592, 10.138, 20.38], [9.387, 2.572, 16.21], [5.91, 3.399, 12.29], [10.466, 6.068, 11.177], [4.182, 4.335, 16.289], [7.162, 6.122, 20.895], [9.847, 5.599, 13.74], [0.31, 3.569, 20.79], [4.617, 3.676, 17.778], [2.112, 2.011, 14.503], [1.938, 10.051, 15.542], [7.337, 6.746, 17.251], [3.103, 1.635, 16.946], [2.736, 7.513, 16.268], [1.776, 8.269, 15.107], [5.933, 8.273, 15.646], [2.036, 8.15, 13.266], [1.851, 1.167, 16.0], [5.081, 5.837, 16.1], [9.078, 8.579, 18.889], [2.425, 4.633, 16.245], [5.641, 9.577, 16.811], [6.602, 2.117, 14.778], [8.474, 6.342, 13.444], [1.419, 3.778, 18.474], [8.952, 6.12, 19.153]]}, "run_times": ["melt and quench of 2 cells with the learned potential PET-MAD, 64 runs (169 atoms): 3,159 to 12,857 s each on 4 vCPUs (AMD EPYC, Intel Xeon).", "r²SCAN relaxation, 128 runs (169 atoms): 112 to 1,063 s each on 16 vCPUs (AMD EPYC, Intel Xeon).", "HSE06 single point, 4 runs (169 atoms): 953 to 1,256 s each on 16 vCPUs (AMD EPYC, Intel Xeon)."]}